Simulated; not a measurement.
{"formula": "SrCo2(PO4)2", "space_group": "P-1", "property": "surface energy and band edges", "of": {"face": "(0 1 -1)", "termination": "2 O, with O at 0.51 Å beneath it as cut"}, "method": {"name": "r²SCAN+U (U = 2.3 eV on Co) on a slab", "program": "dft"}, "notes": ["The cut breaks 8.1 Co–O (2.07 to 2.11 Å) and 4.1 Sr–O (2.59 Å) bonds per nm², for the two new faces together.", "In the slab, the orbitals that have a U started from the crystal's own filling. The free atoms were slightly shaken. The outer ions' other fillings weren't searched, and one may lie lower.", "The slab is bare and stoichiometric. A learned potential (PET-OMat) chose its cut and starting positions, from which r²SCAN+U relaxed it.", "The remaining notes are on the crystal's structure and ground state.", "A crystal with this formula and space group has been made, but this one began from another, predicted structure, and needn't have the same arrangement of atoms.", "In our tests on oxides, the gap in r²SCAN with a U missed measured ones by 0.5 eV on average, and was about as often too wide as too narrow.", "r²SCAN+U can choose the wrong magnetic order, or give one to a crystal that really has none."], "caution": "Some of these results are doubtful; see the notes after them.", "structure": {"cell": {"a": 5.491, "b": 6.758, "c": 9.281, "alpha": 110.48, "beta": 101.31, "gamma": 98.18}, "sites": [["Sr", "2i", 0.25, 0.202, 0.448], ["Co", "2i", 0.1412, 0.8506, 0.058], ["Co", "2i", 0.4918, 0.3983, 0.149], ["P", "2i", 0.1077, 0.5767, 0.2647], ["P", "2i", 0.3408, 0.0262, 0.8015], ["O", "2i", 0.1202, 0.954, 0.8672], ["O", "2i", 0.1199, 0.4136, 0.1001], ["O", "2i", 0.1547, 0.4763, 0.7041], ["O", "2i", 0.1625, 0.8056, 0.2669], ["O", "2i", 0.2418, 0.9964, 0.6297], ["O", "2i", 0.322, 0.5467, 0.3841], ["O", "2i", 0.4557, 0.1129, 0.1874], ["O", "2i", 0.4886, 0.2638, 0.9145]], "relaxed_in": "r²SCAN+U (U = 2.3 eV on Co)", "starting_structure": "a calculated one from the Open Quantum Materials Database", "slab": {"atoms": 104, "thickness_A": 12.5, "surface_cell": {"a": 9.36, "b": 10.98, "gamma": 73.2}}}, "values": {"surface_energy_J_per_m2": null, "ionisation_energy_eV": null, "electron_affinity_eV": null}, "ground_state": {"method": "r²SCAN+U", "program": "dft", "energy_above_hull_meV_per_atom": 0, "magnetic_order": "antiferromagnetic"}, "notes_on_the_results": {"notes": ["The slab, or the cell that it's set against, may not have kept the crystal's state of spins and orbitals. So its figures are unreliable, and none is given as a value."], "on_the_method": {"known_error": "None applies, since it gives no value."}}, "run_times": {"this_property": ["The learned potential PET-OMat, first guess at the structure, which DFT may not use (52 atoms): 10 s on 4 vCPUs (AMD EPYC).", "The learned potential PET-OMat, screening and relaxations of candidate slabs, 6 runs: from 6 s (at most 96 atoms) to 20 min (at most 200 atoms, 12 faces) on 16 vCPUs (AMD EPYC), summing to 29 min.", "r²SCAN+U relaxation in a fixed cell, 9 runs (spin-polarised): from 2.4 min (52 atoms, 24 k-points, 6 steps) to 18 min (104 atoms, 4 k-points, cell with vacuum, 19 steps) on 16 vCPUs (Intel Xeon), summing to 74 min.", "r²SCAN+U single point, 11 runs (spin-polarised): from 23 s (52 atoms, 24 k-points) to 5.7 min (156 atoms, 9 k-points, cell with vacuum) on 16 vCPUs (Intel Xeon), summing to 26 min.", "r²SCAN+U single point with band energies, 4 runs (spin-polarised): from 18 s (52 atoms, 12 k-points, bands at 1 k-point) to 13 min (156 atoms, 9 k-points, bands at 17 k-points, cell with vacuum) on 16 vCPUs (Intel Xeon), summing to 24 min.", "HSE06 single point with band energies (52 atoms, 12 k-points, bands at 3 k-points, spin-polarised): 1.9 min on 32 vCPUs (Intel Xeon).", "HSE06 single point, unfinished, 2 runs (104 atoms, 4 k-points, spin-polarised, cell with vacuum): 19 h each on 32 vCPUs (Intel Xeon).", "Together these used 1242 vCPU-hours.", "These runs were for 4 cuts of its faces together."]}}